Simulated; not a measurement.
{"material": "amorphous ZrO₂", "defect": "Gd in place of Zr", "method": "These results are calculated by density functional theory, in the hybrid HSE06 unless a key names another functional. The film is modelled by 6 periodic cells, with no surface, which were chosen from 12 for a low energy and a wide gap. First the learned potential PET-MAD-S 1.6 quenched them from the melt at about 70 K/ps, with springs to keep hot anions from pairing. r²SCAN then aged each by keeping whichever of over 100 local disturbances lowered it, and r²SCAN+rVV10 relaxed it to zero stress. Plain r²SCAN then relaxed its atoms once more. Each site is a random Zr atom of a cell. The film only relaxes about the defect, and isn't melted or annealed with it, so an impurity that was there during growth may be bonded otherwise. Our plane-wave PAW DFT code relaxed each charge at fixed volume and spin, first in r²SCAN (500 eV) from distorted starts and from the neighbouring charges' structures, and then in HSE06 (450 eV) from the best of those, at Γ. Spin–orbit coupling and zero-point motion are left out. Charged cells have Kumagai and Oba's correction, and vertical levels that of Gake et al., both in our own code, with the film's dielectric constants from perturbation theory in r²SCAN, at Γ in one to three of its cells.", "known_error": "In our tests, mostly on vacancies, H and main-group guests in oxides and nitrides, a site's thermodynamic level in HSE06 moved by 0.05 eV in VASP at the same structures (root mean square), by 0.2 in a cell four times as large, and by 0.2 with 60% more starts, which moved a mean of six sites by 0.1. Most hardly moved, and a few by 1 eV or more. Those starts moved HSE06's vertical levels by 0.4 eV, and formation energies in both HSE06 and r²SCAN by 0.2, apart from two sites in Si₃N₄. Where we compared them, HSE06's gaps of such cells lay from about 1.5 eV under measured ones (SiO₂ and AlN) to about 1 over (Nb₂O₅), so whether a level near an edge is in a real film's gap isn't settled.", "check_against_measurements": "In HSE06, eleven vertical levels in amorphous oxides were 0.9 eV from measured absorption, photoemission and detrapping energies (root mean square), which misses our bar of 0.6, though an absorption also has the attraction that these leave out. The error in a change was 1.2 eV, against 2.1 for predicting none. HSE06's thermodynamic levels in two silicate glasses failed against redox potentials in melts: under 80% of pairs were in order, and changes were worse than predicting none. A melt compensates each charge and these cells don't, and the errors follow the defect's charge, by about 1 eV for each unit.", "warnings": ["Where a relaxed state has an unpaired hole on the film's anions, its spin was only tried parallel to the 4f shell's."], "definitions": "A level is the Fermi level at which two relaxed charges are equal in energy, whatever barrier lies between them. A vertical level keeps the atoms of its first charge, and has no attraction between electron and hole. Each method's edges are its own highest filled and lowest empty levels of the same cell with nothing added. They can be tail states, and they and the film's own traps can lie on the miscoordinated atoms that a fast quench leaves. U is the level at which a charge gains an electron less that at which it loses one. It is given only at sites where every carrier is on or beside the defect, and the spin on the Gd changes in both steps with no bond between anions made or broken, so its mean needn't be the difference of the mean levels. A carrier counts as spread if under about half of it lies in a sphere of 15 atoms' volume. So small a cell can't hold a shallow, hydrogen-like state. A state with no unpaired electron is spin-restricted. Each method has its own state of each charge, which is the lowest that it found, except that one with a spread carrier has to be 0.7 eV lower to count, and one with a carrier trapped elsewhere 0.5 eV. Charges that weren't tried can be lower, as the film itself can trap further carriers. A bond is any contact within 0.45 Å of the covalent radii's sum that no third atom bridges at over 80°. Formation energies have the Fermi level at the method's own valence edge, and exchange atoms with hcp Gd and ω-Zr. They leave out what the glass itself gained, where undoing the defect shows a gain. If the Gd held all the change, its formal valence would be the charge plus 4. An atom's spin or share is that in its Voronoi cell.", "charges_tried": ["0", "−1"], "site": "4 of 6", "place_angstrom": [3.0, 2.78, 4.47], "bonds_of_the_Zr_that_was_there_in_r2scan": "O at 2.03, O at 2.03, O at 2.08, O at 2.11, O at 2.23, O at 2.23 Å", "the_host_cells_atoms_by_number_of_bonds_in_r2scan": {"O": {"2": 1, "3": 39, "4": 31, "5": 1}, "Zr": {"5": 1, "6": 10, "7": 18, "8": 6, "9": 1}}, "structure_before_relaxing_made_from_the_r2scan_host": {"lattice_angstrom": [[11.041, -0.107, 0.122], [-0.105, 10.782, 0.028], [0.122, 0.026, 10.953]], "positions_angstrom": {"O1": [5.51, 8.08, 8.32], "O2": [8.86, 9.59, 6.84], "O3": [7.61, 2.28, 3.08], "O4": [1.16, 2.98, 8.62], "O5": [11.15, 0.5, 3.02], "O6": [10.38, 8.75, 3.16], "O7": [1.52, 3.02, 2.98], "O8": [6.47, 6.99, 5.69], "O9": [3.62, 4.67, 4.07], "O10": [1.68, 5.75, 6.64], "O11": [10.13, 2.62, 3.97], "O12": [0.01, 10.02, 5.31], "O13": [8.97, 2.96, 6.81], "O14": [3.44, 6.19, 1.74], "O15": [5.95, 10.81, 1.0], "O16": [10.96, 1.45, 0.61], "O17": [1.36, 7.7, 2.43], "O18": [6.65, 10.37, 7.87], "O19": [3.98, 9.47, 10.57], "O20": [6.3, 4.5, 7.44], "O21": [0.98, 7.93, 10.6], "O22": [0.72, 5.46, 1.34], "O23": [4.55, 5.43, 10.55], "O24": [4.47, 9.23, 6.11], "O25": [5.47, 8.26, 1.84], "O26": [9.02, 11.32, 9.09], "O27": [6.74, 1.75, 6.03], "O28": [7.2, 5.17, 1.77], "O29": [3.93, 6.95, 5.13], "O30": [5.68, 6.32, 3.46], "O31": [2.52, 0.99, 10.52], "O32": [7.64, -1.32, 10.39], "O33": [5.76, 2.84, 0.75], "O34": [9.82, 8.29, 8.94], "O35": [1.56, 7.88, 5.03], "O36": [2.75, 9.08, 8.3], "O37": [1.91, 10.08, 1.52], "O38": [4.08, 3.5, 6.29], "O39": [7.22, 4.72, 9.86], "O40": [0.88, 5.55, 4.19], "O41": [8.94, 8.22, 0.98], "O42": [7.56, 8.13, 3.37], "O43": [6.88, 9.59, 5.28], "O44": [6.84, 4.45, 4.73], "O45": [9.06, 0.79, 5.12], "O46": [0.67, 7.89, 7.31], "O47": [8.34, 10.53, 2.71], "O48": [5.5, -0.41, 3.36], "O49": [9.83, 6.15, 10.54], "O50": [5.21, 0.97, 9.47], "O51": [3.99, 3.34, 8.91], "O52": [4.86, 1.91, 4.15], "O53": [9.47, 3.35, 9.7], "O54": [9.57, 6.08, 2.7], "O55": [1.84, 5.56, 9.3], "O56": [7.26, 2.23, 8.6], "O57": [9.19, 7.46, 5.36], "O58": [6.47, 7.07, 10.67], "O59": [8.13, 1.59, 0.54], "O60": [2.18, 0.72, 4.27], "O61": [10.13, 5.5, 7.65], "O62": [3.83, 1.21, 1.72], "O63": [4.37, 0.84, 7.04], "O64": [9.39, 4.86, 4.84], "O65": [3.43, 8.74, 3.34], "O66": [2.5, 3.34, 0.59], "O67": [1.54, 2.87, 5.88], "O68": [10.7, 0.94, 7.19], "O69": [9.55, 3.51, 1.63], "O70": [7.68, 6.7, 8.24], "O71": [0.52, 10.59, 9.18], "O72": [4.08, 5.98, 7.49], "Zr73": [10.72, 9.62, 7.65], "Zr74": [2.8, 7.58, 6.77], "Zr75": [7.3, 9.25, 1.59], "Zr76": [8.45, 4.33, 8.25], "Zr77": [0.15, 6.69, 9.0], "Zr78": [5.44, 2.51, 7.7], "Zr79": [7.26, 0.61, 10.04], "Zr80": [8.38, 7.53, 10.12], "Zr81": [1.66, 1.44, 1.62], "Zr82": [7.89, 3.7, 0.48], "Zr83": [10.78, 4.38, 3.03], "Zr84": [10.85, 1.71, 9.5], "Zr85": [5.32, 11.05, 5.41], "Zr86": [4.04, 9.83, 1.67], "Zr87": [5.87, 1.57, 2.38], "Zr88": [5.1, 5.24, 5.52], "Zr89": [5.41, 8.26, 4.19], "Zr90": [10.85, 6.29, 5.84], "Zr91": [1.23, 9.45, 3.61], "Zr92": [1.96, 9.71, 10.28], "Zr93": [7.88, 6.15, 3.91], "Zr94": [2.4, 4.1, 7.58], "Zr95": [9.0, 9.47, 4.52], "Zr96": [2.4, 5.25, 0.23], "Zr97": [5.48, 6.19, 1.32], "Zr98": [2.59, 6.54, 3.58], "Zr99": [8.26, 3.01, 4.91], "Zr100": [0.26, 1.38, 5.06], "Zr101": [9.49, 1.45, 2.2], "Zr102": [7.15, 8.35, 7.05], "Zr103": [4.1, 2.28, 10.67], "Zr104": [10.69, 7.28, 1.55], "Zr105": [8.44, 0.9, 7.16], "Zr106": [4.62, 9.93, 8.41], "Zr107": [5.67, 6.0, 8.92], "Gd108": [3.0, 2.78, 4.47]}}, "gap_in_hse06_ev": 4.98, "gap_in_r2scan_ev": 3.82, "levels": [{"charges": "0/−1", "above_valence_edge_in_hse06_ev": 0.75, "below_conduction_edge_in_hse06_ev": 4.22, "above_valence_edge_in_r2scan_ev": 0.08, "notes_on_hse06": ["Here the spin changes on the atoms beside the Gd, and hardly on the Gd itself."]}], "vertical_levels": [{"from_charge": "0", "to_charge": "−1", "above_valence_edge_in_hse06_ev": 2.47, "below_conduction_edge_in_hse06_ev": 2.51}], "states_in_hse06": [{"charge": "0", "unpaired_electrons": 8, "carriers": "on or beside the defect", "lowest_of_the_charges_tried_at_fermi_levels": "below 0.75 eV", "formation_energy_in_r2scan_ev": 2.98, "bonds_of_the_added_Gd": "O at 2.20, O at 2.22, O at 2.28, O at 2.29, O at 2.35, O at 2.36 Å", "atoms_with_most_spin": [{"atom": "Gd108", "spin": 6.99}, {"atom": "O9", "spin": 0.52, "from_the_added_atom_angstrom": 2.3, "bonds": "Zr at 2.14, Zr at 2.23, Gd at 2.29 Å"}, {"atom": "O30", "spin": 0.44, "from_the_added_atom_angstrom": 4.4, "bonds": "Zr at 2.16, Zr at 2.19, Zr at 2.39, Zr at 2.73, Zr at 2.81 Å"}], "other_minima": [{"uncorrected_energy_over_this_in_hse06_ev": -0.28, "unpaired_electrons": 8, "carriers": "some trapped elsewhere in the film"}, {"uncorrected_energy_over_this_in_hse06_ev": 0.46, "unpaired_electrons": 8}], "unpaired_electrons_tried_in_either_method": [8], "starts": {"HSE06": 4, "r²SCAN": 10}, "largest_force_ev_per_angstrom": 0.019, "relaxed_positions_of_atoms_that_moved_over_0.15_angstrom": {"O7": [1.4, 3.02, 2.82], "O9": [3.94, 4.86, 3.97], "O24": [4.71, 9.28, 6.15], "O28": [7.05, 5.09, 1.68], "O30": [5.46, 6.3, 3.45], "O40": [1.04, 5.51, 4.14], "O44": [6.99, 4.6, 4.8], "O52": [5.06, 1.9, 4.08], "O64": [9.56, 4.87, 4.88], "O70": [7.65, 6.89, 8.22], "O72": [4.19, 6.08, 7.51], "Zr85": [5.46, 11.14, 5.36], "Zr88": [5.19, 5.34, 5.63], "Zr93": [8.1, 6.24, 4.12], "Zr102": [7.03, 8.5, 7.06]}}, {"charge": "−1", "unpaired_electrons": 7, "carriers": "on or beside the defect", "lowest_of_the_charges_tried_at_fermi_levels": "above 0.75 eV", "formation_energy_in_r2scan_ev": 3.06, "correction_included_in_hse06_ev": 0.0, "bonds_of_the_added_Gd": "O at 2.18, O at 2.21, O at 2.22, O at 2.30, O at 2.37, O at 2.39 Å", "atoms_with_most_spin": [{"atom": "Gd108", "spin": 6.97}], "other_minima": [{"uncorrected_energy_over_this_in_hse06_ev": 0.28, "unpaired_electrons": 7}], "unpaired_electrons_tried_in_either_method": [7], "starts": {"HSE06": 2, "r²SCAN": 11}, "largest_force_ev_per_angstrom": 0.041, "relaxed_positions_of_atoms_that_moved_over_0.15_angstrom": {"O7": [1.36, 3.01, 2.83], "O9": [3.7, 4.84, 4.1], "O24": [4.7, 9.27, 6.19], "O28": [7.1, 5.07, 1.7], "O52": [5.06, 1.9, 4.09], "O60": [2.08, 0.6, 4.25], "O70": [7.64, 6.87, 8.24], "Zr93": [7.96, 6.22, 4.03], "Zr102": [7.01, 8.47, 7.06]}}]}